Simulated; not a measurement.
{"formula": "NbMnCoIr", "space_group": "Pmmm", "property": "Mössbauer parameters", "of": {"nucleus": "193Ir"}, "method": {"name": "r²SCAN", "program": "dft", "known_error": "These runs use the DFT code's usual PAW data, as the ground state did."}, "notes": ["The hyperfine field rests on the calculated magnetic order, leaves out its orbital and dipolar parts, which can be as large, and isn't given as a value. It has hardly been tested at this nucleus, and may be several times off.", "Spin–orbit coupling is left out, which can move the gradients at and beside Ir. In our tests it moved some heavy elements' by next to nothing, and Bi's in Bi₂Se₃ by over half.", "The gradients are those of the magnetic state, whose order, uneven filling of the orbitals or slight distortion can give a site a gradient or an asymmetry that the structure's symmetry forbids.", "The remaining notes are on the crystal's structure and ground state.", "r²SCAN puts the magnetic metals Cr, Fe and Co too low in energy beside many of their compounds, so one that has been made can seem unstable, most of all where that element is among its competing phases.", "r²SCAN can give a metal moments that are too large, or that the real one lacks, and can choose the wrong order."], "caution": "The crystal's structure or ground state is in some doubt; see the notes after the results.", "values": {"sites": {"Ir": {"isomer_shift_mm_per_s": 1.47, "quadrupole_splitting_mm_per_s": 2.28, "Vzz_1e21_V_per_m2": 13.9, "asymmetry": 0.61, "Vzz_axis": "along b", "contact_hyperfine_field_T": null}}}, "structure": {"cell": {"a": 4.347, "b": 3.106, "c": 4.299}, "sites": [["Nb", "1a", 0, 0, 0], ["Mn", "1d", 0.5, 0, 0.5], ["Co", "1f", 0.5, 0.5, 0], ["Ir", "1g", 0, 0.5, 0.5]], "relaxed_in": "r²SCAN", "starting_structure": "a calculated one from the Alexandria database"}, "ground_state": {"method": "r²SCAN", "program": "dft", "energy_above_hull_meV_per_atom": 73, "magnetic_order": "ferromagnetic"}, "notes_on_the_results": {"notes": ["The parameters are for atoms at rest. Velocities are for the γ ray of 73 keV. The splitting has the sign of eQVzz, for the ground level's tabulated quadrupole moment Q of +751 mb (Stone, IAEA, INDC(NDS)-0833, 2021).", "At Ir the calculation gives a contact hyperfine field of −22.7 T, counted as positive along the crystal's net spin moment.", "By Löwdin's projections in the DFT code, Ir's d orbitals hold 7.99 electrons, and dxy + dx²−y² − (dxz + dyz)/2 − dz² is +0.01, with z along the axis of Vzz. These counts move charge from anions to cations, so they compare only between sites with like neighbours, and to about 0.03 electron. A positive imbalance makes Vzz more positive, but uneven p orbitals, which aren't counted, often outweigh it.", "The isomer shift is against Ir metal, from the density at the nucleus by a straight line that is fitted to the measured shifts of 7 sites. So few sites make the known error itself unsure, and five of them are complex ions, which we calculated in salts of our own choice.", "The remaining notes are on the crystal's structure and ground state.", "The crystal's relaxation moved far from the starting structure."]}, "run_times": {"this_property": ["r²SCAN single point with electric field gradients (4 atoms, 16,848 k-points, spin-polarised): 2.4 min on 16 vCPUs (Intel Xeon).", "r²SCAN single point with electric field gradients on a coarser k-mesh as a check (4 atoms, 6,664 k-points, spin-polarised): 41 s on 16 vCPUs (Intel Xeon).", "r²SCAN single point (4 atoms, 3,630 k-points, spin-polarised): 50 s on 16 vCPUs (AMD EPYC).", "Together these used 62 vCPU-minutes."]}}